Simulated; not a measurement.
{"formula": "TlHgAsS3", "space_group": "Cmce", "property": "lattice thermal conductivity", "of": {"temperature_K": 300}, "method": {"name": "the phonons' Boltzmann equation with three-phonon, four-phonon and isotope scattering, and wave-like tunnelling between branches, on forces from r²SCAN+rVV10", "program": "The DFT code, phono3py 4.13 and FourPhonon 1.3, with our own scripts for the force constants", "known_error": "In our test of r²SCAN near 300 K on 7 crystals with such strongly damped phonons, it was typically a factor of 1.4 from the measured value, and mostly too low."}, "notes": ["The conductivity is a mean over directions, for the perfect lattice as it is at 0 K, whether or not that survives to this temperature.", "The force constants were fitted to the forces in 58 randomly displaced supercells, with Born charges found by perturbation theory with r²SCAN.", "The strongest bonds set the cubic forces' share, which says little of a loosely held atom.", "The carriers' medians are weighted by the heat that each mode carries, and that of the free path needn't be the product of the other two. These medians follow whichever modes still carry the heat, so more scattering can raise them.", "Branches are counted from the lowest at each wavevector.", "The phonons' mesh has 294 wavevectors, and a listed mode's share of the heat is that of all its equivalent wavevectors together. The modes nearest Γ also stand for the longer waves that the mesh misses, so their shares, and those of the lowest frequencies, depend on the mesh. The four-phonon rates are sampled at random, so the lifetime and share of a mode that is scattered mostly that way can be far off.", "Tunnelling between branches is in the conductivity, and is left out of the shares of the heat and of the medians.", "Wavevectors q are in the reciprocal axes of the conventional cell.", "The vibrations are calculated without spin–orbit coupling, which can shift them with such heavy atoms.", "The remaining notes are on the crystal's structure and ground state.", "The gap in r²SCAN+rVV10 is typically 20 to 30% too narrow, by our tests."], "caution": "Some of these results are doubtful; see the notes after them.", "values": {"conductivity_W_per_m_K": 0.49, "conductivity_by_axis_W_per_m_K": {"a": 0.51, "b": 0.62, "c": 0.33}, "isotopically_pure_conductivity_W_per_m_K": 0.49, "conductivity_in_100_nm_grains_W_per_m_K": 0.43, "conductivity_by_axis_within_one_100_nm_grain_W_per_m_K": {"a": 0.45, "b": 0.54, "c": 0.29}, "frequency_below_which_heat_is_carried_in_100_nm_grains_cm-1": {"50%": 24, "90%": 119}, "percent_of_heat_by_the_lowest_three_branches_in_100_nm_grains": 45, "lattice_thermal_diffusivity_mm2_per_s": 0.31, "isochoric_heat_capacity_MJ_per_m3_K": 1.55, "heat_carriers": {"median_free_path_nm": 11, "median_speed_km_per_s": 1.1, "median_lifetime_ps": 8.9, "percent_of_heat_capacity_that_carries_half_the_heat": 0.89}, "frequency_below_which_heat_is_carried_cm-1": {"50%": 22, "90%": 108}, "percent_of_heat_by_frequency_cm-1": {"0 to 20": 45, "20 to 40": 31, "40 to 60": 9, "60 to 80": 1, "80 to 100": 3, "100 to 120": 2, "120 to 140": 3, "140 to 160": 0, "over 160": 5}, "percent_of_heat_by_branch": {"1": 21, "2": 21, "3": 9, "4": 6, "5": 4, "6": 0, "7 to 72": 38}, "modes_that_carry_the_most_heat": [{"branch": 2, "at": "q = (0, 1/7, 0)", "equivalent_wavevectors": 2, "frequency_cm-1": 9, "speed_km_per_s": 1.6, "lifetime_ps": 59, "percent_of_heat": 3.0}, {"branch": 3, "at": "q = (0, 1/7, 0)", "equivalent_wavevectors": 2, "frequency_cm-1": 13, "speed_km_per_s": 2.4, "lifetime_ps": 25, "percent_of_heat": 3.0}, {"branch": 3, "at": "q = (1/7, 0, 0)", "equivalent_wavevectors": 2, "frequency_cm-1": 15, "speed_km_per_s": 2.4, "lifetime_ps": 22, "percent_of_heat": 2.9}, {"branch": 2, "at": "q = (1/7, 0, 0)", "equivalent_wavevectors": 2, "frequency_cm-1": 10, "speed_km_per_s": 1.6, "lifetime_ps": 40, "percent_of_heat": 2.4}, {"branch": 1, "at": "q = (0, 1/7, 0)", "equivalent_wavevectors": 2, "frequency_cm-1": 8, "speed_km_per_s": 1.5, "lifetime_ps": 50, "percent_of_heat": 2.2}, {"branch": 1, "at": "q = (1/7, 1/7, 1/3)", "equivalent_wavevectors": 8, "frequency_cm-1": 12, "speed_km_per_s": 1.1, "lifetime_ps": 25, "percent_of_heat": 2.2}, {"branch": 2, "at": "q = (0, 0, 1/3)", "equivalent_wavevectors": 2, "frequency_cm-1": 10, "speed_km_per_s": 1.4, "lifetime_ps": 37, "percent_of_heat": 2.0}, {"branch": 2, "at": "q = (1/7, 1/7, 0)", "equivalent_wavevectors": 4, "frequency_cm-1": 11, "speed_km_per_s": 1.3, "lifetime_ps": 28, "percent_of_heat": 2.0}], "heat_capacity_weighted_anharmonic_linewidth_percent_of_frequency": 5.8, "cubic_forces_at_classical_thermal_displacements_percent_of_harmonic": 20, "four_phonon_percent_of_heat_carrying_phonons_scattering": 28, "tunnelling_percent_of_conductivity": 26}, "structure": {"cell": {"a": 8.156, "b": 9.096, "c": 16.223}, "sites": [["Tl", "8f", 0, 0.1627, 0.0498], ["Hg", "8e", 0.25, 0.3313, 0.25], ["As", "8f", 0, 0.0768, 0.3917], ["S", "8f", 0, 0.1403, 0.2591], ["S", "16g", 0.2191, 0.0774, 0.606]], "relaxed_in": "r²SCAN+rVV10", "starting_structure": "a measured one from the Crystallography Open Database"}, "ground_state": {"method": "r²SCAN+rVV10", "program": "dft", "energy_above_hull_meV_per_atom": 1, "magnetic_order": "none"}, "notes_on_the_results": {"notes": ["The conductivity would be 38% higher without four-phonon scattering, and 1% lower in the relaxation-time approximation.", "Our own correction for the longest sound waves, which phono3py's mesh samples poorly, gives 10% of the conductivity.", "The grains' walls are taken to scatter every phonon. The conductivity in grains includes 0.13 W/(m K) of tunnelling, which was calculated again with the walls' scattering added to the modes' widths. The values by axis within one grain include tunnelling.", "Tunnelling isn't calculated again for the mean values without four-phonon scattering and with one isotope of each element, but is held at 0.13 W/(m K).", "By the fitted force constants, the lowest optical mode at Γ is 19 cm⁻¹, moving the atoms mostly along a, with 79% of its kinetic energy on Hg and 11% on S; and the lowest mode of the waves that double the cell, at q = (0, 0, 1/2), is 12 cm⁻¹, moving the atoms mostly along a, with 45% of its kinetic energy on Hg, 31% on Tl, 14% on S and 10% on As. Under 40 cm⁻¹ the fit can be off by tens of cm⁻¹, and can hide a weak instability. A mode can be low because its atoms are heavy, so these shares needn't show which atom is held most loosely.", "At 300 K its phonons are strongly damped. Heat then also shifts their frequencies, which is left out, and can change the value by a third or more.", "A separate calculation of its harmonic spectrum, by frozen waves, found no imaginary mode at its own wavevectors.", "The remaining notes are on the crystal's structure and ground state.", "Learned potentials relaxed some other structures of this formula and put them higher, and DFT didn't calculate them, so one may still be lower."]}, "run_times": {"this_property": ["Drawing of randomly displaced supercells: 2 s on 4 vCPUs (AMD EPYC).", "r²SCAN+rVV10 single point, 62 runs: from 12 s (96 atoms, 2 k-points) to 1.9 min (120 atoms, 2×2×2 k-mesh) on 16 vCPUs, summing to 33 min.", "r²SCAN DFPT permittivity and Born charges with their ground state (24 atoms, 30 k-points, further k-points of its own for the field's response): 61 s on 16 vCPUs (AMD EPYC).", "phono3py and FourPhonon, phonon Boltzmann transport with three-phonon scattering and randomly sampled four-phonon processes, after a fit of force constants to given forces (24 atoms, 294 three-phonon q-points): 5.2 min on 16 vCPUs (AMD EPYC).", "Together these used 10 vCPU-hours."]}}